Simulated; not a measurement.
{"formula": "KNa2P3O9", "space_group": "P-1", "property": "point defect", "of": {"defect": "C on O's site", "site": ["O", "2i", 0.1492, 0.8723, 0.3503]}, "method": {"name": "HSE06 supercell at one k-point, with the atoms held where r²SCAN left them after a search in PBEsol, and corrected for its size", "program": "VASP 6.6.1, with our DFT code for the band gap and the permittivities, and pydefect 0.10.1 for the correction"}, "notes": ["Only the nearest neighbours are listed, so longer bonds may be left out.", "The remaining notes are on the crystal's structure and ground state.", "The gap in r²SCAN is typically 20 to 30% too narrow, by our tests."], "caution": "Some of these results are doubtful; see the notes after them.", "structure": {"cell": {"a": 6.728, "b": 6.878, "c": 9.449, "alpha": 86.91, "beta": 70.04, "gamma": 75.55}, "sites": [["K", "2i", 0.1588, 0.4648, 0.1628], ["Na", "2i", 0.2274, 0.9273, 0.8294], ["Na", "2i", 0.2851, 0.2166, 0.4869], ["P", "2i", 0.237, 0.7448, 0.4763], ["P", "2i", 0.2931, 0.9547, 0.1942], ["P", "2i", 0.3746, 0.3877, 0.7811], ["O", "2i", 0.0623, 0.6496, 0.5671], ["O", "2i", 0.1492, 0.8723, 0.3503], ["O", "2i", 0.1576, 0.0042, 0.0963], ["O", "2i", 0.248, 0.2659, 0.7386], ["O", "2i", 0.2583, 0.5785, 0.8697], ["O", "2i", 0.3326, 0.867, 0.548], ["O", "2i", 0.3943, 0.1067, 0.2294], ["O", "2i", 0.4317, 0.5682, 0.3662], ["O", "2i", 0.479, 0.7483, 0.1264]], "relaxed_in": "r²SCAN", "starting_structure": "a measured one from the Crystallography Open Database"}, "values": {"host_band_gap_eV": 7.16, "stable_charges": null, "transition_levels": [{"charges": "+2/+1", "above_valence_band_eV": 1.07, "below_conduction_band_eV": 6.09}, {"charges": "+1/-1", "above_valence_band_eV": null, "below_conduction_band_eV": null}, {"charges": "-1/-2", "above_valence_band_eV": 5.3, "below_conduction_band_eV": 1.86}]}, "ground_state": {"method": "r²SCAN", "program": "our DFT code", "energy_above_hull_meV_per_atom": 1, "magnetic_order": "none"}, "notes_on_the_results": {"notes": ["Charges from +2 to −2 were calculated, in a supercell of 90 atoms whose images lie 10.8 Å apart. There, at one mean-value k-point, away from Γ, VASP relaxed 19 defect structures with PBEsol, and then, with r²SCAN, the best at each charge that the defect held. A relaxation stops, often at its first step in the second functional, once it is predicted to gain under 4 meV more in the first or 8 meV in the second, and that gain is counted. One that runs out of steps may have up to 50 meV left. The size correction (after Kumagai and Oba) uses a static permittivity of 5.4 to 6.7 by axis. Of three sites it is on the one that is lowest at a charge of −2, by 3.03 and 3.08 eV in PBEsol. Its other charges were started only there, and on another site its levels may differ. Of the nine sites that O has, only three were calculated.", "VASP then ran HSE06 on five of the defect's structures and on the perfect cell, with the atoms held. Those are the states that were stable in r²SCAN or might become so, and the hybrid hasn't tested any other charge. The valence-band top is the perfect cell's highest level, moved by r²SCAN's step from its k-point to the true top, and the gap of 7.2 eV is HSE06's by our DFT code.", "The study in r²SCAN has these doubts. The closed shell at a charge of 0 came out unstable beside a stable open one, from whose structure it wasn't started. So a lower form or spin of it may have been missed, and its energy and levels aren't settled. That charge may be the lowest in mid-gap, so the energy there isn't settled. The hybrid ran only on its structures, so a level beside a charge of 0 isn't settled here either.", "As the Fermi level rises through the gap, the defect's charge seems to go from +2 to +1, then −1, then −2. (+2/+1) lies 1.07 eV above the valence-band top and 6.09 eV below the conduction-band bottom. (+1/−1) isn't settled, and came out 3.22 eV above the valence-band top and 3.93 eV below the conduction-band bottom. It takes more than one electron at once, but there the charge 0 lies 0.05 eV higher, so near that a negative U isn't shown. (−1/−2) lies 5.30 eV above the valence-band top and 1.86 eV below the conduction-band bottom.", "Counting from the valence-band top, the study from r²SCAN's energies, in the same gap, has (+2/+1) at 1.10 eV; (+1/−1) at 3.12 eV; (−1/−2) at 5.35 eV. Not all of that study's levels are settled.", "At a charge of −2, it has 2 P at 1.65 Å, where O had 2 P at 1.63 Å. At a charge of −1, with one unpaired electron and 65% of the atoms' spin on one C, it has 2 P at 1.71 Å, where O had 2 P at 1.63 Å. At a charge of +1, with one unpaired electron and 65% of the atoms' spin on one C, it has 1 O at 1.46 Å and 1 P at 1.80 Å, where O had 2 P at 1.63 Å (of which 1 P is now 1.83 Å away), and lies 0.7 Å off the site, and one O atom has moved 1.1 Å towards the defect's site. At a charge of +2, it has 1 O at 1.34 Å, where O had 2 P at 1.63 Å (of which 2 P are now 1.84 Å away), and lies 0.8 Å off the site, and one O atom has moved 1.2 Å towards the defect's site.", "At a charge of +2, HSE06 leaves a force of 1.3 eV/Å, net of any in the perfect cell, on an atom, so that state might gain up to some tenths of an eV by relaxing.", "In the study in r²SCAN, the last hole at a charge of +2 is bound hardly more deeply, if at all, than one that traps itself in the perfect crystal, which gains 1.23 eV with its self-interaction avoided. So it may belong or pass to the host, and that charge may not be stable. In the study in r²SCAN, the last electron at a charge of −2 is bound hardly more deeply, if at all, than one that traps itself in the perfect crystal, which gains 1.74 eV with its self-interaction avoided. So it may belong or pass to the host, and that charge may not be stable. HSE06 often makes so wide a gap too narrow, by a few tenths of an eV or, in the widest, by over 2 eV, so levels may lie further from one edge or both than is given, and one just inside the true gap may be missed."], "on_the_method": {"known_error": "Only two deep acceptors' levels were checked, which were 0.06 and 0.13 eV deeper than measured."}}, "run_times": {"this_property": ["Our DFT code, r²SCAN single point (30 atoms, 24 k-points): 23 s on 4 vCPUs (AMD EPYC).", "Our DFT code, HSE06 single point with band energies (30 atoms, 18 k-points, bands at 3 k-points): 2.1 min on 16 vCPUs (AMD EPYC).", "Our DFT code, r²SCAN single point with band energies (30 atoms, 60 k-points, bands at 4 k-points): 13 s on 16 vCPUs (AMD EPYC).", "Our DFT code, r²SCAN DFPT Γ-point phonons, permittivity and Born charges with their ground state (30 atoms, 24 k-points, further k-points of its own for the field's response): 87 s on 16 vCPUs (AMD EPYC).", "pydefect, finite-size charge corrections, 23 runs: 2 to 3 s each on 4 vCPUs, summing to 54 s.", "Its runs, timed or not, include those on the perfect crystal, and the semilocal search for the defect's structures."]}}